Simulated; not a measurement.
{"formula": "NaLiYb2F8", "space_group": "Cmcm", "property": "orbital make-up of the electronic states", "method": {"name": "r²SCAN, with Löwdin's projections of the states", "program": "our DFT code", "known_error": "In our tests on 61 crystals, our DFT code and VASP agreed within 0.05 eV on a centre and 1 point on a share nine times in ten, but another choice of orbitals often changes a share by 10 to 60% of itself, and typically moves a centre by 0.1 eV, or by 0.3 for an early metal's d and 0.7 for a metal's p."}, "notes": ["Our DFT code projects the states on free atoms' orbitals, made orthogonal by Löwdin's method, and our own script averages over energy, so counts and shares are approximate.", "A shell's centre is the mean energy of the middle 80% of its filled states, over all its element's atoms, and its marks are the means around their 10% and 90% points. Its count includes its share of the bonds, so a formally empty shell has one too.", "What a shell has below the lowest energy that is counted, as in the 2s bands of N, O and F, is left out, so its count can be short.", "Energies are from the valence-band top, and states are counted down to −12 eV. A shell may have gaps between its marks, so its centre is a mean and needn't be a level. Weight in a distant band can pull a mark far out, and the centre too.", "The shares of the highest filled and the lowest empty state are means over any states that are degenerate with them. Those within 0.3 eV can differ, since a flatter band nearby can outweigh that state.", "Most metals' empty p shells aren't projected on, so their neighbours' counts and shares take in part of that weight.", "The d shell of Yb is wide enough to take in part of the neighbours' states, so its weight in the filled states can be too high.", "These states are calculated without spin–orbit coupling, which would split Yb 4f.", "The remaining notes are on the crystal's structure and ground state.", "r²SCAN binds trivalent Yb too weakly, by about 0.6 eV for each Yb atom beyond its usual error, and divalent YbCl₂ by 0.4, in our tests against measurement. It also puts Yb's filled 4f levels too high, which narrows the gap of a compound of divalent Yb or closes it.", "Beside the open 4f shell of trivalent Ce, Eu or Yb, the gap in r²SCAN usually opens at the 4f levels, and was 4 to 8 times too narrow in our tests on five oxides.", "With spin–orbit coupling a gap in r²SCAN is usually too narrow, so it needn't be nearer the real one than the gap without.", "r²SCAN can choose the wrong magnetic order, or give one to a crystal that really has none."], "caution": "The crystal's structure or ground state is in some doubt; see the notes after the results.", "structure": {"cell": {"a": 10.312, "b": 8.193, "c": 6.941}, "sites": [["Na", "4c", 0, 0.3412, 0.25], ["Li", "4a", 0, 0, 0], ["Yb", "8g", 0.1873, 0.7368, 0.25], ["F", "4c", 0, 0.6099, 0.25], ["F", "4c", 0, 0.9141, 0.25], ["F", "8g", 0.2185, 0.4733, 0.25], ["F", "16h", 0.1375, 0.2004, 0.0507]], "relaxed_in": "r²SCAN", "starting_structure": "a measured one from the Crystallography Open Database"}, "values": {"filled_shells": {"Yb 5d": {"electrons_per_atom": 0.9, "centre_eV": -3.76, "lower_mark_eV": -4.4, "upper_mark_eV": -2.5}, "Yb 4f": {"electrons_per_atom": 13.0, "centre_eV": -1.07, "lower_mark_eV": -2.4, "upper_mark_eV": -0.1}, "F 2p": {"electrons_per_atom": 5.6, "centre_eV": -2.91, "lower_mark_eV": -4.2, "upper_mark_eV": -1.8}}, "shares_within_0.3_eV_of_the_valence_band_top_percent": {"Yb 4f": 96, "F 2p": 4}, "shares_within_0.3_eV_of_the_conduction_band_bottom_percent": {"Yb 4f": 96, "F 2p": 3}, "shares_of_the_highest_filled_state_percent": {"Yb 4f": 92, "F 2p": 8}, "shares_of_the_lowest_empty_state_percent": {"Yb 4f": 98, "F 2p": 1}, "other_spins_edge_below_the_valence_band_top_eV": 1.0, "other_spins_edge_above_the_conduction_band_bottom_eV": 5.4, "top_and_bottom_have_opposite_spins": false}, "ground_state": {"method": "r²SCAN", "program": "our DFT code", "energy_above_hull_meV_per_atom": 15, "magnetic_order": "ferromagnetic", "kind_of_order_is_decided_in_this_method": false}, "notes_on_the_results": {"notes": ["The remaining notes are on the crystal's structure and ground state.", "The magnetic order is undecided, since the lowest states are too close to rank with confidence."]}, "run_times": {"this_property": ["Our DFT code, r²SCAN single point with density of states (24 atoms, 4×4×4 k-mesh, 648-point k-mesh for the density of states, spin-polarised): 93 s on 16 vCPUs (AMD EPYC)."]}}